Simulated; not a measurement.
{"formula": "V5W2Ir", "space_group": "I4/mmm", "property": "Mössbauer parameters", "of": {"nucleus": "193Ir"}, "method": {"name": "r²SCAN", "program": "dft", "known_error": "These runs use's own PAW data, which differ from the ground state's."}, "notes": ["Spin–orbit coupling is left out, which can move the gradients at and beside W and Ir. In our tests it moved some heavy elements' by next to nothing, and Bi's in Bi₂Se₃ by over half."], "caution": "Some of these results are doubtful; see the notes after them.", "values": {"sites": {"Ir": {"isomer_shift_mm_per_s": 1.84, "quadrupole_splitting_mm_per_s": -0.11}}}, "structure": {"cell": {"a": 6.051, "c": 6.062}, "sites": [["V", "2a", 0, 0, 0], ["V", "8f", 0.25, 0.25, 0.25], ["W", "4c", 0, 0.5, 0], ["Ir", "2b", 0, 0, 0.5]], "relaxed_in": "r²SCAN", "starting_structure": "a calculated one from the Alexandria database"}, "ground_state": {"method": "r²SCAN", "program": "dft", "energy_above_hull_meV_per_atom": 31, "magnetic_order": "none"}, "notes_on_the_results": {"notes": ["The parameters are for atoms at rest. Velocities are for the γ ray of 73 keV. The splitting has the sign of eQVzz, for the ground level's tabulated quadrupole moment Q of +751 mb (Stone, IAEA, INDC(NDS)-0833, 2021).", "At Ir, a coarser mesh of k-points changes the quadrupole splitting by 0.03 mm/s.", "So its gradient, in 10²¹ V/m², isn't given as a value: Vzz = −0.68 along c and η = 0.", "By Löwdin's projections in the DFT code, Ir's d orbitals hold 7.84 electrons, and dxy + dx²−y² − (dxz + dyz)/2 − dz² is −0.02, with z along the axis of Vzz. These counts move charge from anions to cations, so they compare only between sites with like neighbours, and to about 0.03 electron. A positive imbalance makes Vzz more positive, but uneven p orbitals, which aren't counted, often outweigh it.", "The isomer shift is against Ir metal, from the density at the nucleus by a straight line that is fitted to the measured shifts of 7 sites. So few sites make the known error itself unsure, and five of them are complex ions, which we calculated in salts of our own choice."]}, "run_times": {"this_property": ["r²SCAN single point with electric field gradients (8 atoms, 16×16×16 k-mesh): 2.0 min on 4 vCPUs (Intel Xeon).", "r²SCAN single point with electric field gradients on a coarser k-mesh as a check (8 atoms, 12×12×12 k-mesh): 50 s on 4 vCPUs (Intel Xeon).", "r²SCAN single point (8 atoms, 768 k-points): 19 s on 4 vCPUs (AMD EPYC).", "Together these used 13 vCPU-minutes."]}}